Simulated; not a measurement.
{"formula": "Cs2Mg(SeO3)2", "space_group": "R-3m", "property": "relaxed structure and formation energy", "method": {"name": "r²SCAN", "program": "dft", "known_error": "On oxides and halides in our tests, it missed measured formation enthalpies by 0.07 eV per atom and volumes by 1% on average. Its competing phases and elements may have used any of our builds. Put on one zero, their energies agreed within 0.13 meV per atom in nine of ten, but about one magnetic run in fifty ended in another state."}, "notes": ["A learned potential took the relaxation's first steps, and DFT finished it. No distortion of lower symmetry was looked for, except any that an order of spins or orbitals brings, so the crystal may be unstable against one.", "The hull is built from a list of measured and predicted phases of these elements, in the same method. Most of those were relaxed by a learned potential and then loosely by DFT, which in a few left the potential's cell as it was.", "The formation energy is relative to bcc Cs, hcp Mg, trigonal Se and O₂ molecules.", "Our list of phases has no other structure of this formula, so none was compared.", "The gap in r²SCAN is typically 20 to 30% too narrow, by our tests."], "values": {"formation_energy_eV_per_atom": -1.684, "energy_above_hull_meV_per_atom": 0, "cohesive_energy_eV_per_atom": 3.97, "band_gap_eV": 5.06, "gap_is_direct": false, "least_direct_gap_eV": 5.09, "density_g_per_cm3": 4.67, "volume_Å3_per_atom": 17.6, "magnetic_order": "none", "dimensions_of_bonding": 3, "is_polar": false, "nearest_neighbours_Å": {"Se–O": 1.71, "Mg–O": 2.17, "Cs–O": 3.18}, "neighbours": {"Cs": "9 O (6 at 3.18 and 3 at 3.36 Å) and 1 Se at 3.42 Å [3 more Se at 3.92 Å]", "Mg": "6 O at 2.17 Å [MgO₆ octahedron, angles 86 to 94°]", "Se": "3 O at 1.71 Å and 1 Cs at 3.42 Å", "O": "1 Se at 1.71 Å, 1 Mg at 2.17 Å and 3 Cs (2 at 3.18 and 1 at 3.36 Å)"}, "shortest_distances_of_other_pairs_Å": {"Cs–Cs": 3.56}, "lowest_mixture_of_other_formulas": [{"formula": "Cs2SeO3", "space_group": "Pnma", "share_of_atoms": 0.545, "formation_energy_eV_per_atom": -1.587, "structure_is_by_analogy": true}, {"formula": "MgSeO3", "space_group": "C2/c", "share_of_atoms": 0.455, "formation_energy_eV_per_atom": -1.79, "structure_is_by_analogy": true}], "energy_above_that_mixture_meV_per_atom": -5}, "structure": {"cell": {"a": 5.641, "c": 21.079}, "sites": [["Cs", "6c", 0, 0, 0.2006], ["Mg", "3a", 0, 0, 0], ["Se", "6c", 0, 0, 0.363], ["O", "18h", 0.1587, 0.8413, 0.6033]], "relaxed_in": "r²SCAN", "before_relaxation": {"source": "a calculated one, made by putting other elements into a structure from the Materials Project or the Crystallography Open Database and relaxing it with the learned potential PET-OMat", "space_group": "R-3m", "cell": {"a": 5.73, "c": 21.361}, "sites": [["Cs", "6c", 0, 0, 0.2017], ["Mg", "3a", 0, 0, 0], ["Se", "6c", 0, 0, 0.3632], ["O", "18h", 0.1591, 0.8409, 0.6032]]}}, "notes_on_the_results": {"notes": ["Through its 6 O, Mg shares corners with 6 Se. Through its 3 O, Se shares corners with 3 Mg. That count leaves out Cs.", "The relaxed crystal is itself among the listed phases, one built by analogy with a form of Cs₂CdSe₂O₆.", "No moments survive from a start with parallel spins.", "The band gap is indirect, from the zone-boundary point k = (0, 0.5, 1) to a point near k = (0.29, 0.29, 0). The least direct gap lies at a point near k = (0.29, 0.33, 0.33). Here k is in the reciprocal axes of the conventional cell."]}, "run_times": {"relaxation_and_ground_state": ["The learned potential PET-MAD, first guess at the structure, which DFT may not use (11 atoms): 12 s on 4 vCPUs (AMD EPYC).", "r²SCAN single point, 2 runs (11 atoms): 4 s (196 k-points) and 6 s (4×4×4 k-mesh, spin-polarised) on 4 vCPUs (AMD EPYC).", "r²SCAN relaxation (11 atoms, 4×4×4 k-mesh, 6 steps): 27 s on 4 vCPUs (Intel Xeon).", "r²SCAN single point with band energies, 3 runs (11 atoms, 4×4×4 k-mesh): from 4 s (bands at 23 k-points) to 5 s (bands at 46 k-points) on 4 vCPUs (AMD EPYC), summing to 14 s.", "Together these used 4.2 vCPU-minutes."]}}